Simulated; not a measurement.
{"guest": "Ta", "face": "C49-TiSi₂(021)", "about": "Ta in place of Si, from the face inwards. That bears on whether it gathers at the face of a growing film of TiSi2, or is buried in it. The face was cut from the crystal with a = 3.54, b = 13.59, c = 3.57 Å, with Si outermost. By rev-vdW-DF2's static energies this ending would take up more Si even at the film's Si-poor limit, so the real face would probably be partly covered.", "method": "Plane-wave PAW DFT in VASP 6.6.1, with its usual datasets at 450 eV. rev-vdW-DF2 made the structures, from the proposals of the learned potential PET-MAD. RPBE, BEEF-vdW and r²SCAN+rVV10 are single points on those, with all lengths scaled to each one's own lattice. The face is an ideal one, in a small cell with no other defect, and energies are electronic unless they say otherwise. The slab is Ti24Si48, 11.8 Å thick with its lowest 24 atoms held, in a cell of 0.81 nm² by 25.3 Å. Its k-mesh is 2×2 shifted for structures and 4×4 shifted for energies, which are extrapolated from a Gaussian smearing of 0.2 eV, and have a dipole correction. The slab's runs have no spin, and each state was tested for a magnet from one start in rev-vdW-DF2. Against rev-vdW-DF2's, lengths are +0.8% in RPBE, -0.1% in BEEF-vdW, -0.4% in r²SCAN+rVV10. The guest is counted from solid Ta, and the atom that it replaces from solid Si, which needn't be in equilibrium with this compound.", "search": "One Si atom was replaced in each of 4 of its planes, which belong to 2 unlike sublattices. Energies are compared within each. At each site, PET-MAD relaxed 32 starts up to 1.5 Å off the site, and DFT the lowest one or two that stayed within 2.4 Å of it and left the other atoms on theirs. Any structure in which whole planes of the film had slid was set aside, even if lower, since these values are for the unfaulted film. The guest may be lower between the atoms, on top of the face, or where a neighbour has filled the site, none of which is sought here, and nor is any barrier.", "known_errors": ["Our check against measurements, mostly quoted ones, had only lone atoms in pure metals, with no halogen and only two on a lattice site. It added the interstitials' zero-point energies. For the deepest H's energy against the enthalpy of solution in the bulk, in 14 cases (H), rev-vdW-DF2 was off by a mean 0.11 eV (24% of their mean size), and by 21% in the changes between them, which met our mark. The first figure is 42% in RPBE, 52% in BEEF-vdW and 23% in r²SCAN+rVV10. For the face's state against the deepest, beside the enthalpy of segregation, in 15 cases (C, S, Si and H), rev-vdW-DF2 was off by a mean 0.29 eV (23% of their mean size), and by 56% in the changes between them, which missed our mark. The first figure is 25% in RPBE, 25% in BEEF-vdW and 30% in r²SCAN+rVV10. Those on a lattice site were off by 0.70 eV (50%) and 0.75 eV (79%), against measurements that we had marked beforehand as weak.", "In random samples, the differences between a case's states and tops moved by a mean 0.01 eV (1% of their mean size) and at most 0.10 eV, in 174 cases, with two more k-points each way in rev-vdW-DF2. Lone atoms' formation energies then moved by a mean 0.01 eV (1% of their mean size) and at most 0.14 eV, in 171 cases. The Bader charges' grid wasn't tested.", "Our DFT code, a second code with its own datasets, differed on the energies between states and tops by a mean 0.02 eV (1% of their mean size) and at most 0.14 eV, in 122 cases, and in r²SCAN+rVV10 by a mean 0.02 eV (1% of their mean size) and at most 0.15 eV, in 122 cases. It didn't repeat the formation energies.", "On lattice sites, a larger slab moved those differences in rev-vdW-DF2 by a mean 0.11 eV (13% of their mean size) and at most 0.53 eV, in 18 cases, and the formation energies by a mean 0.09 eV (5% of their mean size) and at most 0.59 eV, in 20 cases.", "Between the atoms, a larger slab moved those differences in rev-vdW-DF2 by a mean 0.08 eV (4% of their mean size) and at most 0.37 eV, in 9 cases, and the formation energies by a mean 0.05 eV (4% of their mean size) and at most 0.20 eV, in 9 cases.", "With three times the starts, on the same potential, 1 of 119 states and 1 of 15 tops were new or over 0.05 eV lower."], "sites": [{"site_under_the_outermost_atoms_Å": 0.0, "sublattice": "A", "the_guest_lies": "in the site", "formation_energy_eV": {"rev-vdW-DF2": 1.93, "RPBE": 1.84, "BEEF-vdW": 1.86, "r²SCAN+rVV10": 1.96, "range": "0.12 eV, 6% of their mean size", "signs": "agree"}, "energy_over_that_at_5.4_Å_eV": {"rev-vdW-DF2": 0.47, "RPBE": 0.46, "BEEF-vdW": 0.42, "r²SCAN+rVV10": 0.57, "range": "0.15 eV, 31% of their mean size", "signs": "agree"}, "in_rev-vdW-DF2": {"move_off_the_site_Å": 0.38, "height_over_the_clean_face's_outermost_atoms_Å": 0.19, "nearest_neighbours_Å": {"Si": [2.52, 2.96], "Ti": [2.69, 2.7, 2.88, 2.88]}, "bader_charge_e": 0.03, "largest_move_of_a_film_atom_Å": 0.22, "it_and_its_neighbours_Å": "Ta 0.00 0.00 0.19; Si -0.43 0.30 -2.27; Ti 0.04 -2.16 -1.41; Ti 2.04 0.73 -1.41; Ti -2.59 -0.28 -1.03; Ti -0.65 2.53 -1.03; Si 2.41 -1.67 -0.19"}}, {"site_under_the_outermost_atoms_Å": 0.3, "sublattice": "B", "the_guest_lies": "in the site", "formation_energy_eV": {"rev-vdW-DF2": 2.02, "RPBE": 1.89, "BEEF-vdW": 1.93, "r²SCAN+rVV10": 2.02, "range": "0.13 eV, 7% of their mean size", "signs": "agree"}, "energy_over_that_at_5.1_Å_eV": {"rev-vdW-DF2": -0.23, "RPBE": -0.26, "BEEF-vdW": -0.29, "r²SCAN+rVV10": -0.32, "range": "0.09 eV, 33% of their mean size", "signs": "agree"}, "in_rev-vdW-DF2": {"move_off_the_site_Å": 0.48, "height_over_the_clean_face's_outermost_atoms_Å": -0.17, "nearest_neighbours_Å": {"Si": [2.67, 2.67, 2.73, 3.01], "Ti": [2.67, 2.68, 3.13]}, "bader_charge_e": 0.34, "largest_move_of_a_film_atom_Å": 0.31, "it_and_its_neighbours_Å": "Ta 0.00 0.00 -0.17; Si 1.93 0.74 -1.85; Si -0.01 -2.07 -1.85; Ti -0.13 2.38 -1.37; Ti -2.28 -0.72 -1.37; Si -2.23 1.54 0.12; Si -0.77 0.53 -3.03; Ti 2.45 -1.70 -1.10"}}, {"site_under_the_outermost_atoms_Å": 5.1, "sublattice": "B", "the_guest_lies": "in the site", "formation_energy_eV": {"rev-vdW-DF2": 2.25, "RPBE": 2.15, "BEEF-vdW": 2.23, "r²SCAN+rVV10": 2.33, "range": "0.18 eV, 8% of their mean size", "signs": "agree"}, "in_rev-vdW-DF2": {"move_off_the_site_Å": 0.14, "height_over_the_clean_face's_outermost_atoms_Å": -4.95, "nearest_neighbours_Å": {"Si": [2.59, 2.59, 2.63, 2.63, 2.85, 2.98, 3.14, 3.14], "Ti": [2.69, 2.69, 2.77, 2.86]}, "bader_charge_e": 0.47, "largest_move_of_a_film_atom_Å": 0.2, "it_and_its_neighbours_Å": "Ta 0.00 0.00 -4.95; Si -1.86 -0.96 -3.42; Si 0.24 2.08 -3.42; Si -0.38 -1.94 -6.69; Si 1.68 1.04 -6.69; Ti 2.50 0.62 -4.16; Ti 0.30 -2.56 -4.16; Ti -2.23 1.54 -4.38; Si 1.10 -0.76 -2.43; Ti -0.79 0.54 -7.65; Si 2.42 -1.67 -5.44; Si -2.84 -0.12 -6.27; Si -0.89 2.70 -6.27"}}, {"site_under_the_outermost_atoms_Å": 5.4, "sublattice": "A", "the_guest_lies": "in the site", "formation_energy_eV": {"rev-vdW-DF2": 1.45, "RPBE": 1.37, "BEEF-vdW": 1.44, "r²SCAN+rVV10": 1.4, "range": "0.08 eV, 6% of their mean size", "signs": "agree"}, "in_rev-vdW-DF2": {"move_off_the_site_Å": 0.65, "height_over_the_clean_face's_outermost_atoms_Å": -5.68, "nearest_neighbours_Å": {"Si": [2.65, 2.65, 2.7, 2.7, 2.73, 2.75], "Ti": [2.67, 2.67, 2.68, 2.68, 3.23, 3.23]}, "bader_charge_e": 0.33, "largest_move_of_a_film_atom_Å": 0.31, "it_and_its_neighbours_Å": "Ta 0.00 0.00 -5.68; Si 2.11 -1.46 -6.31; Si 0.80 -0.55 -3.21; Ti 1.80 1.01 -7.38; Ti -0.31 -2.04 -7.38; Ti 0.31 2.06 -4.00; Ti -1.82 -1.01 -4.00; Si -0.39 2.50 -6.63; Si -2.47 -0.52 -6.63; Si -2.17 1.50 -4.97; Si -0.75 0.52 -8.28; Ti 2.98 0.09 -4.44; Ti 0.97 -2.82 -4.44"}}], "doubts": ["Some of these results are doubtful; see the notes after them."], "notes_on_the_results": {"doubts": ["The state at 0.0 Å isn't the lowest that was found. A structure with the guest over 2.4 Å from the site lies 0.26 eV lower, in rev-vdW-DF2 on the structures' mesh, and such structures weren't sought for themselves."]}, "run_times": ["rev-vdW-DF2 single points on a crystal at several volumes in VASP, 3 runs (1 to 6 atoms): 395 to 1,139 s each on 16 vCPUs (AMD EPYC).", "RPBE single points on a crystal at several volumes in VASP, 3 runs (1 to 6 atoms): 23 to 303 s each on 16 vCPUs (AMD EPYC, Intel Xeon).", "BEEF-vdW single points on a crystal at several volumes in VASP, 3 runs (1 to 6 atoms): 386 to 1,017 s each on 16 vCPUs (AMD EPYC).", "r²SCAN+rVV10 single points on a crystal at several volumes in VASP, 3 runs (1 to 6 atoms): 97 to 1,072 s each on 16 vCPUs (AMD EPYC).", "a search with the learned potential PET-MAD, 5 runs (72 atoms): 41 to 80 s each on 16 vCPUs (AMD EPYC, Intel Xeon).", "rev-vdW-DF2 relaxation of a slab in VASP, with the learned potential PET-MAD choosing the steps, 9 runs (72 atoms): 407 to 1,062 s each on 16 vCPUs (AMD EPYC, Intel Xeon).", "rev-vdW-DF2 single point on a slab in VASP, with Bader's charges by critic2, 5 runs (72 atoms): 624 to 1,704 s each on 16 vCPUs (AMD EPYC, Intel Xeon).", "RPBE, BEEF-vdW and r²SCAN+rVV10 single points on a slab in VASP, 5 runs (72 atoms): 3,486 to 5,542 s each on 16 vCPUs (AMD EPYC, Intel Xeon).", "rev-vdW-DF2 test for spin in VASP, 5 runs (72 atoms): 640 to 1,046 s each on 16 vCPUs (AMD EPYC, Intel Xeon)."]}